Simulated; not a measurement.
{"formula": "C3H12Li2N6O7S", "space_group": "C2/c", "property": "surface energy and band edges", "of": {"face": "(1 0 0)", "terminations": ["H, with O at 0.43 Å beneath it as cut", "H, with HON at 0.85 Å beneath it as cut"]}, "method": {"name": "r²SCAN+rVV10 on a slab, with HSE06 for the band edges that are marked so", "program": "dft", "known_error": "In our tests on ten faces, ionisation energies were on average 0.4 eV off in HSE06 and 0.8 in r²SCAN, and up to 1.1 and 1.7 too low (MgO), and seven faces' affinities 0.3 and 0.4 eV off on average, and up to 0.9 and 1.2; the surface energy is untested."}, "notes": ["The band edges are the crystal's own, and leave out the face's states in the gap, which either side may hold.", "Layers, chains or molecules can stay where the learned potential left them, with forces under the limit, so the outer atoms' moves are unsure.", "The slab's two sides differ, so its energy and stress are their means, and any pair of numbers is in the order of the terminations.", "The slab is bare and stoichiometric. A learned potential (PET-OMat) chose its cut and starting positions, from which r²SCAN+rVV10 relaxed it, with its middle held. A reconstruction may have been missed.", "The remaining notes are on the crystal's structure and ground state.", "The gap in r²SCAN+rVV10 is typically 20 to 30% too narrow, by our tests."], "values": {"mean_surface_energy_J_per_m2": 0.35, "ionisation_energy_eV": [6.56, 6.19], "electron_affinity_eV": [0.62, 0.25], "ionisation_energy_hse06_eV": [7.28, 6.89], "electron_affinity_hse06_eV": [0.17, -0.21], "filled_surface_states_above_valence_top_eV": 0.12, "mean_tensile_surface_stress_averaged_over_directions_N_per_m": -0.1, "outer_atoms_move_out_from_slab_middle_A": [{"H": -0.04}, {"H": -0.04}]}, "structure": {"cell": {"a": 17.01, "b": 9.178, "c": 7.678, "beta": 112.79}, "sites": [["Li", "8f", 0.0707, 0.1923, 0.1695], ["C", "4e", 0, 0.4586, 0.25], ["C", "8f", 0.2455, 0.3312, 0.2362], ["O", "4e", 0, 0.3219, 0.25], ["O", "8f", 0.0042, 0.1755, 0.9093], ["O", "8f", 0.0771, 0.0121, 0.3059], ["O", "8f", 0.176, 0.2907, 0.243], ["N", "8f", 0.0639, 0.4646, 0.7306], ["N", "8f", 0.1796, 0.209, 0.6285], ["N", "8f", 0.247, 0.4159, 0.0949], ["H", "8f", 0.0522, 0.3593, 0.6865], ["H", "8f", 0.1043, 0.4753, 0.1912], ["H", "8f", 0.1248, 0.1588, 0.617], ["H", "8f", 0.1816, 0.2478, 0.5066], ["H", "8f", 0.1915, 0.433, 0.9839], ["H", "8f", 0.1967, 0.0496, 0.9073], ["S", "4e", 0, 0.9194, 0.25]], "relaxed_in": "r²SCAN+rVV10", "starting_structure": "a calculated one from the Materials Project", "slab": {"atoms": 186, "thickness_A": 23.5, "surface_cell": {"a": 7.68, "b": 9.18, "gamma": 90.0}}}, "ground_state": {"method": "r²SCAN+rVV10", "program": "dft", "energy_above_hull_meV_per_atom": 2, "magnetic_order": "none"}, "notes_on_the_results": {"notes": ["The cut breaks 2.8 Li–O (1.89 Å) bonds per nm², besides 8.5 H···O (1.96 to 2.13 Å) and 2.8 H···N (2.30 Å) hydrogen bonds, for the two new faces together."]}, "run_times": {"this_property": ["The learned potential PET-OMat, first guess at the structure, which DFT may not use (62 atoms): 18 s on 4 vCPUs (AMD EPYC).", "The learned potential PET-OMat, screening and relaxations of candidate slabs, 4 runs: from 6.5 min (at most 128 atoms, 1 face) to 31 min (at most 200 atoms, 7 faces) on 16 vCPUs, summing to 58 min.", "r²SCAN+rVV10 relaxation in a fixed cell, 6 runs (cell with vacuum): from 36 s (124 atoms, 6 k-points, 9 steps) to 3.9 min (124 atoms, 4 k-points, 17 steps) on 16 vCPUs, summing to 10 min.", "r²SCAN+rVV10 single point, 13 runs: from 7 s (62 atoms, 30 k-points) to 78 s (186 atoms, 6 k-points, cell with vacuum) on 16 vCPUs, summing to 8.0 min.", "r²SCAN+rVV10 single point with band energies, 5 runs: from 5 s (62 atoms, 16 k-points, bands at 1 k-point) to 2.0 min (186 atoms, 6 k-points, bands at 14 k-points, cell with vacuum) on 16 vCPUs, summing to 4.8 min.", "HSE06 single point, 4 runs: from 22 s (62 atoms, 12 k-points) to 2.1 min (124 atoms, 4 k-points, cell with vacuum) on 16 vCPUs (Intel Xeon), summing to 6.4 min.", "Together these used 23 vCPU-hours.", "These runs were for 3 cuts of its faces together."]}}